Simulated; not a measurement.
{"formula": "AuSeO3", "space_group": "P-1", "property": "Seebeck coefficient against doping and temperature", "of": {"carriers": "electrons"}, "method": {"name": "Boltzmann equation at a constant relaxation time, on r²SCAN's bands with spin–orbit coupling and without rVV10", "program": "The DFT code and BoltzTraP2 26.3.1", "known_error": "In our only tests with gaps over 1 eV in r²SCAN, on three oxides and TiCoSb, whose gaps reach 2.2 eV, it fell short of all 14 measured coefficients, typically by a third."}, "notes": ["BoltzTraP2 interpolated the bands from 283 k-points that symmetry leaves distinct, and misses further points near the edges by about 1 meV.", "Each mass is that of one parabolic band with as many electrons and the same conductivity or Seebeck coefficient. Those are of the electrons alone, and count the undoped crystal's own among them.", "The values without an axis are for grains of all orientations side by side. In so low a symmetry the axes are the conductivity's principal ones, which are found anew at each doping and temperature.", "While one sign of carrier conducts, the coefficient depends on how the relaxation time changes with energy, and not on its length. The second set of values has scattering in proportion to the density of states, which in doped crystals missed measurements by more, nearly always falling short, and sometimes had the wrong sign.", "The highest power factor is sought among the dopings of 10¹⁷ to 10²¹ per cm³ that give the coefficient the carriers' own sign, and leave the Fermi level within 0.5 eV of the gap.", "Doping only moves the Fermi level in the static crystal's bands, which is crude at 10²¹ per cm³. Phonon drag and polarons are left out, and whether the crystal can be so doped or so heated isn't calculated.", "The remaining notes are on the crystal's structure and ground state.", "In our tests on compounds of Rh, Ir, Pd, Pt or Au with oxygen or a halogen, the gap in r²SCAN+rVV10 was typically 30 to 50% narrower than HSE06's, which may itself be too wide.", "With spin–orbit coupling a gap in r²SCAN+rVV10 is usually too narrow, so it needn't be nearer the real one than the gap without."], "caution": "Some of these results are doubtful; see the notes after them.", "structure": {"cell": {"a": 4.481, "b": 4.754, "c": 7.35, "alpha": 80.81, "beta": 79.92, "gamma": 87.64}, "sites": [["Au", "1a", 0, 0, 0], ["Au", "1b", 0, 0, 0.5], ["Se", "2i", 0.4573, 0.6063, 0.2477], ["O", "2i", 0.1781, 0.6284, 0.1081], ["O", "2i", 0.265, 0.663, 0.4571], ["O", "2i", 0.3893, 0.0554, 0.8208]], "relaxed_in": "r²SCAN+rVV10", "starting_structure": "a calculated one from the Alexandria database"}, "values": {"net_doping_per_cm3": [1e+18, 1e+19, 1e+20, 1e+21], "seebeck_coefficient_microvolt_per_K": {"300 K": [-664, -467, -276, -125], "600 K": [-762, -564, -366, -175], "900 K": [-505, -586, -393, -194]}, "seebeck_coefficient_with_scattering_by_density_of_states_microvolt_per_K": {"300 K": [-576, -378, -187, -33], "600 K": [-686, -487, -291, -108], "900 K": [-512, -537, -343, -150]}, "seebeck_coefficient_by_axis_microvolt_per_K": {"best conducting": {"300 K": [-666, -469, -279, -131], "600 K": [-767, -569, -372, -180], "900 K": [-680, -594, -397, -197]}, "second": {"300 K": [-659, -461, -269, -108], "600 K": [-747, -548, -351, -157], "900 K": [-431, -571, -379, -179]}, "third": {"300 K": [-663, -466, -276, -139], "600 K": [-775, -577, -380, -190], "900 K": [200, -557, -406, -208]}}, "conductivity_over_relaxation_time_1e18_per_ohm_m_s": {"300 K": [0.011, 0.11, 1.0, 7.9], "600 K": [0.0064, 0.064, 0.63, 5.4], "900 K": [0.0067, 0.044, 0.44, 3.9]}, "conductivity_over_relaxation_time_by_axis_1e18_per_ohm_m_s": {"best conducting": {"300 K": [0.021, 0.21, 2.0, 16], "600 K": [0.013, 0.13, 1.3, 11], "900 K": [0.012, 0.093, 0.92, 8.3]}, "second": {"300 K": [0.0091, 0.091, 0.87, 6.2], "600 K": [0.005, 0.05, 0.49, 4.0], "900 K": [0.005, 0.032, 0.32, 2.7]}, "third": {"300 K": [0.0016, 0.016, 0.15, 1.1], "600 K": [0.001, 0.01, 0.099, 0.88], "900 K": [0.0026, 0.0076, 0.073, 0.67]}}, "undoped_seebeck_coefficient_microvolt_per_K": {"600 K": -99, "900 K": -55}, "undoped_seebeck_coefficient_with_scattering_by_density_of_states_microvolt_per_K": {"600 K": -265, "900 K": -133}, "undoped_seebeck_coefficient_by_axis_microvolt_per_K": {"best conducting": {"600 K": -219, "900 K": -124}, "second": {"600 K": -3, "900 K": -3}, "third": {"600 K": 61, "900 K": 50}}, "undoped_conductivity_over_relaxation_time_1e18_per_ohm_m_s": {"600 K": 6.1e-05, "900 K": 0.0049}, "undoped_conductivity_over_relaxation_time_by_axis_1e18_per_ohm_m_s": {"best conducting": {"600 K": 9.4e-05, "900 K": 0.0076}, "second": {"600 K": 5.2e-05, "900 K": 0.0041}, "third": {"600 K": 3.8e-05, "900 K": 0.003}}, "undoped_carriers_of_each_sign_per_cm3": {"600 K": 5200000000000000.0, "900 K": 5.9e+17}, "fermi_level_above_the_conduction_band_bottom_eV": {"300 K": [-0.13, -0.07, -0.01, 0.07], "600 K": [-0.34, -0.23, -0.1, 0.03], "900 K": [-0.56, -0.4, -0.22, -0.03]}, "conductivity_mass_in_electron_masses": {"300 K": [2.7, 2.7, 2.8, 3.6], "600 K": [4.4, 4.4, 4.5, 5.2], "900 K": [6.4, 6.4, 6.5, 7.2]}, "seebeck_mass_in_electron_masses": {"300 K": [3.8, 3.8, 3.9, 4.8], "600 K": [4.0, 4.0, 4.0, 3.9], "900 K": [3.3, 3.3, 3.3, 3.0]}, "highest_power_factor_over_relaxation_time_1e10_W_per_m_K2_s": {"300 K": 12, "600 K": 17, "900 K": 15}, "doping_at_that_power_factor_per_cm3": {"300 K": 9e+20, "600 K": 9e+20, "900 K": 1e+21}, "seebeck_coefficient_at_that_power_factor_microvolt_per_K": {"300 K": -134, "600 K": -185, "900 K": -197}, "gap_of_these_bands_eV": 1.25}, "ground_state": {"method": "r²SCAN+rVV10", "program": "dft", "energy_above_hull_meV_per_atom": 33, "magnetic_order": "none"}, "notes_on_the_results": {"notes": ["The undoped crystal's own electrons and holes change the coefficient by 10 μV/K or more up to 10¹⁸ per cm³ at 900 K, and the second set's often at heavier doping and lower temperature too. Those values hang on the gap, and on giving electrons and holes the same relaxation time. r²SCAN usually makes a gap too narrow. HSE06 gives these bands a gap of 2.17 eV.", "The bands have a gap of 1.25 eV, against a gap of 1.39 eV without spin–orbit coupling.", "Within 0.3 eV of their bottom, the conduction bands have minima at the zone-boundary point k = (0, 0.5, 0.5) (one valley). Here k is in the reciprocal axes of the conventional cell. Valleys with a barrier of under 15 meV between them count as one.", "The undoped values hang on the gap, and the coefficient above all on the assumption that electrons and holes have the same relaxation time. At 600 K they hold only for a perfect crystal, since a real one's defects can outnumber so few carriers. At 600 K the coefficient can be tens of μV/K off, since the sums count no state over 18 kT from the Fermi level. At 300 K the gap is too wide for the sums to give them.", "The remaining notes are on the crystal's structure and ground state.", "The crystal's relaxation moved far from the starting structure.", "Learned potentials relaxed some other structures of this formula and put them higher, and DFT didn't calculate them, so one may still be lower."]}, "run_times": {"this_property": ["r²SCAN single point (10 atoms, 72 k-points): 12 s on 4 vCPUs (AMD EPYC).", "r²SCAN single point (10 atoms, 280 k-points): 10 s on 16 vCPUs (AMD EPYC).", "r²SCAN single point with band energies (10 atoms, 72 k-points, bands at 239 k-points): 7 s on 16 vCPUs (AMD EPYC).", "r²SCAN single point with band energies (10 atoms, 72 k-points, bands at 67 k-points): 24 s on 4 vCPUs (AMD EPYC).", "r²SCAN+SOC single point with band energies, 2 runs (10 atoms, 72 k-points): 25 s (bands at 182 k-points) and 34 s (bands at 141 k-points) on 16 vCPUs (Intel Xeon).", "BoltzTraP2, band interpolation and Boltzmann transport (10 atoms, 5 bands, 283 irreducible k-points): 5 s on 4 vCPUs (AMD EPYC).", "BoltzTraP2, band interpolation and search for valleys (10 atoms, 5 bands, 283 irreducible k-points): 3 s on 4 vCPUs (AMD EPYC).", "Together these used 23 vCPU-minutes."]}}